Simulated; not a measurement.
{"formula": "CeHCl5", "space_group": "C2/c", "property": "spin–orbit splittings at the band edges", "method": {"name": "r²SCAN with spin–orbit coupling", "program": "dft", "known_error": "In our tests on 11 semiconductors with no atom heavier than tellurium, r²SCAN's split-off energies were typically 5% under the measured ones (in Carrier and Wei, arXiv:cond-mat/0403409), while its gaps are usually too narrow, and its spin splittings have had only one test against measurement (Sakano et al., arXiv:1205.3005)."}, "notes": ["The bands, and so the gap, were made self-consistent with spin–orbit coupling, with no atom moved.", "The crystal has an inversion, which with time reversal keeps every level twofold, so no band's spins are split.", "The remaining notes are on the crystal's structure and ground state.", "The gap of a halide in r²SCAN+rVV10 is typically 25 to 35% too narrow, by our tests."], "values": {"r²SCAN_gap_without_the_coupling_eV": 1.66, "r²SCAN_gap_with_the_coupling_eV": 1.52, "valence_top_at": "Γ", "conduction_bottom_at": "Γ", "valence_spin_splitting_meV": 0, "valence_spin_splitting_coefficient_α_eV_Å": 0, "conduction_spin_splitting_meV": 0, "conduction_spin_splitting_coefficient_α_eV_Å": 0}, "structure": {"cell": {"a": 6.794, "b": 12.458, "c": 9.074, "beta": 107.04}, "sites": [["Ce", "4c", 0.25, 0.25, 0], ["H", "4e", 0, 0.1451, 0.25], ["Cl", "4e", 0, 0.6481, 0.25], ["Cl", "8f", 0.0578, 0.1409, 0.4289], ["Cl", "8f", 0.208, 0.401, 0.1699]], "relaxed_in": "r²SCAN+rVV10", "starting_structure": "a calculated one from the Alexandria database"}, "ground_state": {"method": "r²SCAN+rVV10", "program": "dft", "energy_above_hull_meV_per_atom": 85, "magnetic_order": "none"}, "notes_on_the_results": {"notes": ["Without the coupling, neither edge is a threefold level that lies clear of the other bands, so no split-off energy is given."]}, "run_times": {"this_property": ["r²SCAN single point, 2 runs (14 atoms): 12 s (24 k-points) and 26 s (96 k-points) on 4 vCPUs (Intel Xeon).", "r²SCAN single point with band energies (14 atoms, 24 k-points, bands at 76 k-points): 8 s on 16 vCPUs (Intel Xeon).", "r²SCAN single point with band energies (14 atoms, 24 k-points, bands at 30 k-points): 22 s on 4 vCPUs (Intel Xeon).", "r²SCAN+SOC single point with band energies (14 atoms, 24 k-points, with a search for the band edges over many further k-points): 15 s on 16 vCPUs (Intel Xeon).", "Together these used 10 vCPU-minutes."]}}